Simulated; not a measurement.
{"formula": "CdSnAs2", "space_group": "I-42d", "property": "relaxed structure and ground state", "method": {"name": "vdW-DF-cx", "program": "VASP 6.6.1", "in_general": "The crystal is relaxed with density functional theory in VASP, a plane-wave PAW code, using vdW-DF-cx, a nonlocal van der Waals functional, with spin. DFT starts from a learned potential's guess (PET-MAD or PET-OMat) where that lies near the starting structure, and from the starting structure too where the guess goes far. A few collinear magnetic orders are tried wherever a moment survives, and the relaxation keeps the starting symmetry unless such an order lowers it. All this is at 0 K, for perfectly ordered crystals, without zero-point energy, spin–orbit coupling or a Hubbard U. VASP gives the energies, forces and stresses, and our own optimiser moves the atoms and the cell, with the stress corrected for the finite cutoff."}, "structure": {"cell": {"a": 6.122, "c": 12.006}, "sites": [["Cd", "4a", 0, 0, 0], ["Sn", "4b", 0, 0, 0.5], ["As", "8d", 0.2514, 0.25, 0.125]], "relaxed_in": "vdW-DF-cx", "starting_structure": "a calculated one from the Materials Project", "before_relaxation": {"space_group": "I-42d", "cell": {"a": 6.146, "c": 12.042}, "sites": [["Cd", "4a", 0, 0, 0], ["Sn", "4b", 0, 0, 0.5], ["As", "8d", 0.2546, 0.25, 0.125]]}}, "values": {"volume_Å3_per_atom": 28.12, "density_g_per_cm3": 5.62, "formation_energy_eV_per_atom": -0.065, "band_gap_eV": 0.0, "magnetic_order": "none"}, "notes_on_the_results": {"notes": ["Relaxed CdSnAs₂: space group I-42d, 8 atoms in the primitive cell, 28.12 Å³ per atom, 5.62 g/cm³", "Neighbours: Cd has 4 As at 2.64 Å [CdAs₄ tetrahedron]. Sn has 4 As at 2.63 Å [SnAs₄ tetrahedron]. As has 2 Sn at 2.63 Å and 2 Cd at 2.64 Å.", "Formation energy: −0.065 eV per atom, from hcp Cd (space group P6_3/mmc), white Sn (space group I4_1/amd; vdW-DF-cx puts this form 56 meV per atom lower than grey Sn) and grey As (space group R-3m).", "Magnetism: no moments survive from a start with parallel spins.", "Band gap (vdW-DF-cx): none, or under 0.05 eV, as the valence and conduction bands touch or nearly do. They are at most 0.01 eV apart, and the search goes no further. The density of states at the Fermi level, averaged over about 0.1 eV, is under 0.02 per eV per atom."]}, "run_times": {"this_calculation": ["VASP, vdW-DF-cx single point, 3 runs (8 atoms): from 73 s (3×3×3 k-mesh, spin-polarised, light settings) to 85 s (128 k-points) on 16 vCPUs (Intel Xeon), summing to 3.9 min.", "The learned potential PET-OMat, finite-difference Hessian to precondition DFT's relaxation (8 atoms): 9 s on 4 vCPUs (AMD EPYC).", "VASP, vdW-DF-cx relaxation (8 atoms, 75 k-points, 3 steps): 2.9 min on 16 vCPUs (Intel Xeon).", "VASP, vdW-DF-cx single point with band energies (8 atoms, 5×5×5 k-mesh, bands at 323 k-points): 6.5 min on 16 vCPUs (AMD EPYC).", "Together these used 3.5 vCPU-hours."]}}